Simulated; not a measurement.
{"formula": "Na2CoAuO4", "space_group": "Amm2", "property": "band gap", "method": {"name": "HSE06, without phonons or spin–orbit coupling, but for the values that name the coupling", "program": "dft", "known_error": "In our tests on 44 magnetic insulators of 3d metals, HSE06 missed the measured gap, mostly an edge of absorption, by 0.7 eV on average, and was usually too wide."}, "notes": ["Whether the gap is direct is judged in the zone of the magnetic cell, which is twice as large as the crystal's primitive cell and folds its bands.", "Excitations within a partly filled d shell can absorb light far below this gap.", "That is with the moments along c, and is only an estimate, since a magnet's band edges may be other states in the two methods.", "The remaining notes are on the crystal's structure and ground state.", "r²SCAN+U can choose the wrong magnetic order, or give one to a crystal that really has none."], "values": {"band_gap_eV": 3.53, "gap_type": "direct", "least_direct_gap_eV": 3.53, "band_gap_with_spin_orbit_eV": 3.46, "sizes_of_the_largest_moments_within_atomic_spheres_μB": {"Co": 1.68}}, "structure": {"cell": {"a": 5.669, "b": 3.542, "c": 11.061}, "sites": [["Na", "2a", 0, 0, 0], ["Na", "2b", 0.5, 0, 0.4326], ["Co", "2a", 0, 0, 0.7182], ["Au", "2b", 0.5, 0, 0.7124], ["O", "4c", 0.2254, 0, 0.5994], ["O", "4c", 0.2371, 0, 0.8315]], "relaxed_in": "r²SCAN+U (U = 2.3 eV on Co)", "starting_structure": "a calculated one from the Open Quantum Materials Database"}, "ground_state": {"method": "r²SCAN+U", "program": "dft", "energy_above_hull_meV_per_atom": 86, "band_gap_eV": 2.14, "band_gap_with_spin_orbit_eV": 2.07, "magnetic_order": "antiferromagnetic"}, "notes_on_the_results": {"notes": ["The gap with spin–orbit coupling is HSE06's, less the 0.07 eV that the coupling takes from the gap in r²SCAN+U on this structure."]}, "run_times": {"this_property": ["HSE06 single point with band energies (16 atoms, 30 k-points, bands at 5 k-points, spin-polarised): 95 s on 16 vCPUs (Intel Xeon)."]}}